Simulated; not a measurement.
{"formula": "V4CN", "space_group": "P2_1/c", "property": "electric field gradients and quadrupole couplings", "method": {"name": "r²SCAN", "program": "dft", "known_error": "In our tests on 74 crystals, 83 quadrupole couplings of various elements lay typically 10% from the measured ones, and within 25% four times in five, though small ones can be far off."}, "notes": ["The gradients are for atoms at rest. Vzz is the tensor's principal value of largest size. A coupling is the size of eQVzz/h, for the isotope's tabulated quadrupole moment Q (Stone, IAEA, INDC(NDS)-0833, 2021). A site's number counts its element's sites in the structure's order."], "caution": "Some of these results are doubtful; see the notes after them.", "structure": {"cell": {"a": 5.655, "b": 4.463, "c": 5.746, "beta": 119.48}, "sites": [["V", "4e", 0.1769, 0.2412, 0.3484], ["V", "4e", 0.3299, 0.7402, 0.1547], ["C", "2a", 0, 0, 0], ["N", "2b", 0.5, 0, 0]], "relaxed_in": "r²SCAN", "starting_structure": "a guess, made by putting other elements into another crystal's structure, and relaxing or resizing it with learned potentials"}, "values": {"sites": {"V1": {"Vzz_1e21_V_per_m2": -4.49, "asymmetry": 0.2, "Vzz_axis": "at 57° to its shortest bond (to N)", "isotope": "51V", "quadrupole_coupling_size_MHz": 5.64, "highest_NQR_line_MHz": 1.2}, "V2": {"Vzz_1e21_V_per_m2": -2.79, "asymmetry": 0.19, "Vzz_axis": "at 64° to its shortest bond (to N)", "isotope": "51V", "quadrupole_coupling_size_MHz": 3.51, "highest_NQR_line_MHz": 0.75}, "C": {"Vzz_1e21_V_per_m2": -0.47, "asymmetry": 0.62}, "N": {"Vzz_1e21_V_per_m2": -0.79, "asymmetry": 0.57, "isotope": "14N", "quadrupole_coupling_size_MHz": 0.388, "highest_NQR_line_MHz": 0.346}}}, "ground_state": {"method": "r²SCAN", "program": "dft", "energy_above_hull_meV_per_atom": 0, "magnetic_order": "none"}, "notes_on_the_results": {"notes": ["By Löwdin's projections, V1's d orbitals hold 3.90 electrons, and dxy + dx²−y² − (dxz + dyz)/2 − dz² is −0.01, with z along the axis of Vzz; V2's d orbitals hold 3.90 electrons, and dxy + dx²−y² − (dxz + dyz)/2 − dz² is +0.05, with z along the axis of Vzz. These counts move charge from anions to cations, so they compare only between sites with like neighbours, and to about 0.03 electron. A positive imbalance makes Vzz more positive, but uneven p orbitals, which aren't counted, often outweigh it.", "At C and N, a coarser mesh of k-points may change the gradient by up to a quarter, or by 0.04 × 10²¹ V/m² where it is small.", "The remaining notes are on the crystal's structure and ground state.", "Learned potentials relaxed some other structures of this formula and put them higher, and DFT didn't calculate them, so one may still be lower."]}, "run_times": {"this_property": ["r²SCAN single point with electric field gradients, 2 runs (12 atoms): 11 s (756 k-points) and 19 s (1,584 k-points) on 16 vCPUs (AMD EPYC).", "r²SCAN single point (12 atoms, 756 k-points): 17 s on 16 vCPUs (AMD EPYC).", "Together these used 13 vCPU-minutes."]}}